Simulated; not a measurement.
{"formula": "C24H20N4", "space_group": "I-42m", "property": "relaxed structure and formation energy", "method": {"name": "r²SCAN+rVV10", "program": "dft", "known_error": "On molecular and organic crystals with hydrogen in our tests, none with a Hubbard U, it put 14 formation energies 0.1 eV per atom below their measured enthalpies, and made volumes 5% too small, on average. Its competing phases and elements may have used any of our builds. Put on one zero, their energies agreed within 0.13 meV per atom in nine of ten, but about one magnetic run in fifty ended in another state."}, "notes": ["A learned potential took the relaxation's first steps, and DFT finished it. No distortion of lower symmetry was looked for, except any that an order of spins or orbitals brings, so the crystal may be unstable against one.", "The hull is built from a list of measured and predicted phases of these elements, in the same method. Most of those were relaxed by a learned potential and then loosely by DFT, which in a few left the potential's cell as it was.", "The formation energy leaves out zero-point energy, which matters with so much hydrogen.", "The cohesive energy is relative to free atoms, and not to free molecules.", "An organic compound can lie far above the hull and still keep, since its bonds change only over high barriers.", "The groups are judged by their atoms' distances, and leave out bonds to metals.", "A label such as C1 counts that element's sites, in the structure's order.", "The formation energy is relative to graphite, H₂ molecules and N₂ molecules.", "Our list of phases has no other structure of this formula, so none was compared.", "In a crystal of molecules, the gap in r²SCAN+rVV10 was typically 35 to 45% narrower than by G₀W₀ in our tests."], "structure": {"cell": {"a": 7.122, "c": 17.276}, "sites": [["C", "8f", 0.2462, 0, 0], ["C", "8i", 0.0699, 0.0699, 0.3963], ["C", "8i", 0.0707, 0.0707, 0.1159], ["C", "8i", 0.071, 0.071, 0.2561], ["C", "8i", 0.1391, 0.1391, 0.3278], ["C", "8i", 0.1393, 0.1393, 0.1846], ["H", "8i", 0.1223, 0.1223, 0.4511], ["H", "8i", 0.2469, 0.2469, 0.1835], ["H", "8i", 0.2469, 0.2469, 0.3273], ["H", "16j", 0.0722, 0.336, 0.9582], ["N", "8i", 0.1408, 0.1408, 0.0439]], "relaxed_in": "r²SCAN+rVV10", "before_relaxation": {"source": "a measured one from the Crystallography Open Database", "space_group": "I-42m", "cell": {"a": 7.2, "c": 17.451}, "sites": [["C", "8f", 0.244, 0, 0], ["C", "8i", 0.0693, 0.0693, 0.393], ["C", "8i", 0.0702, 0.0702, 0.1153], ["C", "8i", 0.0701, 0.0701, 0.2543], ["C", "8i", 0.1372, 0.1372, 0.3256], ["C", "8i", 0.1376, 0.1376, 0.1833], ["H", "8i", 0.114, 0.114, 0.4421], ["H", "8i", 0.24, 0.24, 0.1798], ["H", "8i", 0.24, 0.24, 0.3243], ["H", "16j", 0.0686, 0.323, 0.96], ["N", "8i", 0.1397, 0.1397, 0.0436]]}}, "values": {"formation_energy_eV_per_atom": 0.027, "energy_above_hull_meV_per_atom": 202, "cohesive_energy_eV_per_atom": 5.2, "band_gap_eV": 2.85, "gap_is_direct": false, "least_direct_gap_eV": 2.89, "density_g_per_cm3": 1.38, "volume_Å3_per_atom": 9.13, "magnetic_order": "none", "covalent_groups_of_non_metals_per_formula_unit": {"C24H20N4": 1}, "dimensions_of_bonding": 0, "is_polar": false, "nearest_neighbours_Å": {"C–H": 1.08, "C–C": 1.37, "C–N": 1.43}, "neighbours": {"C1": "2 H at 1.09 Å (108° apart) and 2 N at 1.46 Å (N–C–N 118°)", "C2, C5 and C6": "1 H at 1.08 to 1.09 Å and 2 C at 1.37 to 1.42 Å (C–C–C 120 to 121°)", "C3": "2 C at 1.37 and 1.42 Å and 1 N at 1.43 Å", "C4": "3 C (1 at 1.41, 1 at 1.42 and 1 at 1.43 Å)", "H1, H2, H3 and H4": "1 C at 1.08 to 1.09 Å", "N": "3 C (1 at 1.43 and 2 at 1.46 Å)"}, "lowest_mixture_of_other_formulas": [{"formula": "C", "share_of_atoms": 0.458}, {"formula": "NH3", "space_group": "P2_13", "share_of_atoms": 0.333, "formation_energy_eV_per_atom": -0.365, "structure_is_from": "the Materials Project"}, {"formula": "CH4", "space_group": "I-43m", "share_of_atoms": 0.208, "formation_energy_eV_per_atom": -0.258, "structure_is_from": "the Materials Project"}], "energy_above_that_mixture_meV_per_atom": 202}, "measured": ["Measured at 120 K: a = 7.200 Å and c = 17.451 Å (Rivera et al., Acta Crystallographica E, 2012; COD 2234088). The relaxed volume is 3.1% smaller. In the measured cell, the relaxed fractional coordinates put every atom but H within 0.06 Å of its measured place, and every H within 0.18 Å. A measured place of H is often rough, above all where it was found with X-rays, which hardly see H and put it too near the atom that it is bonded to.", "Measured: volume 9.42 Å³/atom (120 K, diffraction)."], "notes_on_the_results": {"notes": ["The strongest bonds, judged by their lengths, form separate C₂₄H₂₀N₄ groups, and the shortest contact between those is H–H at 2.20 Å. Between atoms other than H it is C–C at 3.62 Å.", "No moments survive from a start with parallel spins.", "The band gap is indirect, from the zone-boundary point k = (0.5, 0, 0.5) to the zone-boundary point k = (0.5, 0.5, 0). The least direct gap lies at the zone-boundary point k = (0.5, 0.5, 0). Here k is in the reciprocal axes of the conventional cell."]}, "run_times": {"relaxation_and_ground_state": ["The learned potential PET-MAD, first guess at the structure, which DFT may not use (48 atoms): 29 s on 4 vCPUs (AMD EPYC).", "r²SCAN+rVV10 single point (48 atoms, 3×3×3 k-mesh, spin-polarised): 11 s on 16 vCPUs (AMD EPYC).", "r²SCAN+rVV10 relaxation, 2 runs (48 atoms): 14 s (147 k-points, 2 steps) and 15 s (3×3×3 k-mesh, 9 steps) on 16 vCPUs (AMD EPYC).", "r²SCAN+rVV10 single point with band energies, 2 runs (48 atoms, 32 k-points): 13 s (bands at 19 k-points) and 18 s (bands at 41 k-points) on 16 vCPUs (AMD EPYC).", "Together these used 21 vCPU-minutes."]}}